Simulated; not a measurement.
{"formula": "Sb2S3", "space_group": "Pnma", "property": "point defect", "of": {"defect": "S on Sb's site", "site": ["Sb", "4c", 0.0289, 0.25, 0.1732]}, "method": {"name": "r²SCAN+rVV10 supercell at one k-point, searched from several starting structures in PBEsol, corrected for its size, and set against HSE06's band edges, with the energies of the states that are stable or nearly so from a larger supercell of 120 atoms", "program": "VASP 6.6.1, with our DFT code for the band edges and the permittivity, and pydefect 0.10.1 for the correction", "known_error": "This sort of defect wasn't checked systematically, but donors' levels deeper than 0.1 eV were 0.4 eV from measured ones on average, and anion vacancies' 0.6 eV; formation energies were 0.5 eV off for Schottky and Frenkel pairs, nearly all in halides, and a like calculation of neutral oxygen vacancies was 0.8 eV off; those tests had no larger supercell."}, "notes": ["Only the nearest neighbours are listed, so longer bonds may be left out. An element's sites are numbered in the order in which the structure lists them.", "The remaining notes are on the crystal's structure and ground state.", "The gap in r²SCAN+rVV10 is typically 20 to 30% too narrow, by our tests."], "caution": "Some of these results are doubtful; see the notes after them.", "values": {"host_band_gap_eV": 1.82, "stable_charges": [1, -1], "further_charges_may_be_stable": true, "transition_levels": [{"charges": "+1/-1", "above_valence_band_eV": 0.58, "below_conduction_band_eV": 1.24}], "formation_energy_with_fermi_level_at_valence_band_top_eV": {"+1": 0.34, "-1": 1.5}, "formation_energy_with_fermi_level_in_mid_gap_eV": 0.59, "growth_for_these_energies": {"favours_the_defect": "most", "chemical_potentials_from_elements_at_0_K_eV": {"S": 0.0, "Sb": -0.8}, "in_equilibrium_with": ["elemental S"]}, "opposite_growth": {"chemical_potentials_from_elements_at_0_K_eV": {"S": -0.53, "Sb": 0.0}, "in_equilibrium_with": ["elemental Sb"], "adds_to_formation_energy_eV": 1.33}}, "structure": {"cell": {"a": 11.479, "b": 3.842, "c": 11.215}, "sites": [["Sb", "4c", 0.0289, 0.25, 0.1732], ["Sb", "4c", 0.3526, 0.25, 0.965], ["S", "4c", 0.0496, 0.25, 0.6223], ["S", "4c", 0.2045, 0.25, 0.3091], ["S", "4c", 0.376, 0.25, 0.5608]], "relaxed_in": "r²SCAN+rVV10", "starting_structure": "a calculated one from the Materials Project"}, "ground_state": {"method": "r²SCAN+rVV10", "program": "our DFT code", "energy_above_hull_meV_per_atom": 0, "magnetic_order": "none"}, "notes_on_the_results": {"notes": ["Charges from +1 to −1 were calculated, in a supercell of 60 atoms whose images lie 11.2 Å apart. There, at one mean-value k-point, away from Γ, VASP relaxed 20 defect structures with PBEsol, and then, with r²SCAN+rVV10, the best at each charge that the defect held. A relaxation stops, often at its first step in the second functional, once it is predicted to gain under 4 meV more in the first or 8 meV in the second, and that gain is counted. One that runs out of steps may have up to 50 meV left. The size correction (after Kumagai and Oba) uses a static permittivity of 11 to 123 by axis. Each of two sites of Sb had its own search through the charges. The numbers here are for the site Sb1, on which the defect costs least in r²SCAN+rVV10, to within 0.05 eV, at a charge of −1.", "Aligned by the mean electrostatic potential, HSE06's valence-band top lies 0.21 eV below r²SCAN+rVV10's, and its conduction-band bottom 0.17 eV above r²SCAN+rVV10's, whose gap is 1.45 eV with the supercell's settings. These values leave out spin–orbit coupling, which narrows the ground state's gap by 0.05 eV. Unless it is said below, a deep level stays put while those edges move, so its depth changes by that edge's shift.", "With r²SCAN+rVV10, VASP also relaxed the states that are stable or nearly so in a larger supercell, of 120 atoms whose images lie 16.0 Å apart, and corrected them likewise. That changed their energies by +0.01 eV at +1, −0.02 eV at 0, −0.11 eV at 0 with the hole trapped and −0.02 eV at −1. The results include those changes, while the structures, the relaxation that follows a capture and any other state's energy are the first cell's. Counting from the valence-band top, the first cell alone gave (+1/−1) at 0.60 eV.", "The level (+1/−1) takes more than one electron at once, but there the charge 0 lies 0.05 eV higher with its hole self-trapped (and its self-interaction taken out), so near that a negative U isn't shown.", "At a charge of +1, it has 3 S at 2.06 to 2.09 Å, where Sb had 3 S at 2.54 Å, and lies 0.6 Å off the site. At a charge of −1, it has 2 S at 2.05 Å, where Sb had 3 S at 2.54 Å, and lies 0.7 Å off the site.", "The following capture's numbers are only for information, and aren't settled, since one of its two states is never stable. At a charge of 0 the defect can capture an electron from the conduction-band bottom, which frees 1.30 eV. The atoms then move, by 3.1 amu^½ Å in mass-weighted distance, and give 0.38 eV to phonons, so the emission peaks at 0.91 eV. Of that relaxation, 0.13 eV is the correction for the cell's size, mostly for the ions' polarisation beyond it. The motion and its forces are only those within the cell. By the forces that set off that motion, the phonons' mean energy is 22 meV, and so the Huang–Rhys factor is 17. That makes the band 0.22 eV wide at half its height in the cold, and 0.34 eV at 300 K. The two states' parabolas cross 0.54 eV up, which is the classical barrier to capture without light. Any error in HSE06's gap passes into these energies. This capture is at the level (0/−1), 0.53 eV above the valence-band top and 1.30 eV below the conduction-band bottom. That isn't among the levels above, since the state at a charge of 0 misses being stable by 0.05 eV where it comes nearest. In that state the hole traps itself. It is shared by two S, which close from 3.28 to 2.97 Å and hold 32% and 16% of its orbital.", "The levels on the other site are only for information, and are from r²SCAN+rVV10's energies in the first supercell, counted from HSE06's valence-band top. On Sb2 it costs 0.31 eV more in mid-gap, and has (+1/−1) at 0.70 eV.", "With the Fermi level at the valence-band top, the formation energy is 0.98 eV at a charge of 0. By these runs that charge is never stable.", "With the Fermi level less than 0.32 eV below the conduction-band bottom its energy is below zero, so it would form until it had pushed the Fermi level back.", "The remaining notes are on the crystal's structure and ground state.", "The crystal's relaxation began in space group Pmn2_1 with 20 atoms in the primitive cell, and ended within 0.03 Å of the higher symmetry of space group Pnma.", "Only estimates put some other structures of this formula higher, so one may still be lower. They rest partly on a stored DFT result in ABINIT's r²SCAN, shifted by a fit to the scale of our DFT code's r²SCAN+rVV10, and partly on a structure that a learned potential relaxed, and DFT didn't."]}, "run_times": {"this_property": ["Our DFT code, r²SCAN single point, 2 runs (20 atoms): 13 s (20 k-points) and 20 s (90 k-points) on 4 vCPUs (AMD EPYC).", "Our DFT code, r²SCAN single point with band energies (20 atoms, 20 k-points, bands at 59 k-points): 11 s on 16 vCPUs (AMD EPYC).", "Our DFT code, r²SCAN single point with band energies, 5 runs (20 atoms): from 13 s (20 k-points, bands at 4 k-points) to 18 s (48 k-points, bands at 4 k-points) on 4 vCPUs (AMD EPYC), summing to 80 s.", "Our DFT code, HSE06 single point with band energies (20 atoms, 32 k-points, bands at 2 k-points): 1.9 min on 32 vCPUs (AMD EPYC).", "Our DFT code, r²SCAN DFPT Γ-point phonons, permittivity and Born charges with their ground state (20 atoms, 32 k-points, 32-point k-mesh for the density and further k-points of its own for the field's response): 2.4 min on 16 vCPUs (AMD EPYC).", "Our DFT code, r²SCAN DFPT Γ-point phonons with their ground state (20 atoms, 126 k-points): 2.1 min on 16 vCPUs (AMD EPYC).", "pydefect, finite-size charge corrections, 29 runs: 2 to 3 s each on 4 vCPUs (AMD EPYC), summing to 70 s.", "Its runs, timed or not, include those on the perfect crystal, and any on an element, but not those behind its hull of competing phases."]}}